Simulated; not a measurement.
{"step": "a step that breaks O263–H265 and forms Si162–O263 and O201–H265, which the search gave in place of Si–O + H₂O → Si–OH + H–O", "site": "one of the stack's own Si–O bonds", "place": "0.9 Å into the amorphous SiO₂ from interface 1, Si(001) under nitrided SiO₂", "stack": "nitrided SiO₂ on Si(001)", "model": "The clean cell has 262 atoms and is 12.2 × 12.2 Å in the plane. It repeats 18 Å of Si and 12 Å of amorphous SiO₂, with no vacuum. In the plane the Si has r²SCAN's lattice constant (a = 5.444 Å). The film is one small, fully bonded network of about 2.3 g/cm³, which stands in for the glass. It has six N atoms near interface 1 and three near interface 2, but its band edges and permittivity are taken as the pure oxide's. The channel's atoms with one, two and three bonds to O or N number 4, 4 and 2 at interface 1, and 4, 6 and 1 at interface 2. The cell is one of 48 networks that were annealed by switching bonds under a model of springs, with five H atoms on chosen sorts of site. The learned potential PET-MAD relaxed the lowest, and r²SCAN chose among eight for a low energy, a clean gap, a small field in the channel and a usual density. The cell was aged until 47 anneals and pushes with PET-MAD proposed nothing that r²SCAN put 0.01 eV lower. r²SCAN then relaxed its atoms and its period. A real interface has many local structures, and this is only one.", "method": "Plane-wave PAW DFT in our DFT code, with waves that fade out about a cutoff of 510 eV and end at 561, the one k-point (¼, ¼, ¼) and 0.01 eV of Gaussian smearing. A model of springs sketched routes for this step, with its possible partners and the sides from which they meet. PET-MAD and another learned potential followed those, and proposed 6 routes. The meta-GGA r²SCAN took a single point at each one's top, and relaxed the ends of each, with all atoms free in a fixed lattice. It ran a climbing-image nudged elastic band of five inner images on 3 of them, and the one with about the lowest top is given, with a preference for the named bonds and for low ends. The screened hybrid HSE06 then relaxed that route's ends and band again. The values in the double range-separated hybrid HISS are single points on HSE06's structures. The values in r²SCAN+rVV10 and the GGA RPBE are single points on r²SCAN's structures. The periodic images of each stage's fitted dipole are removed by this study's own model of layered dielectrics. Every functional's start, top and end were solved with a search for lower electronic states. This is one step at one site of one model, and another mechanism can be lower. The energies have no vibrations, tunnelling or temperature.", "known_errors": "Against 10 measured activation energies of H₂'s reaction with dangling bonds and of the H's loss, with zero-point terms, HSE06 was 0.35 eV off on average (16% of their size). That missed our marks, but beat predicting no change between like cases. The others' mean misses were: HISS 0.36 eV (17%), r²SCAN 0.39 eV (18%). At the Si and Ge of a channel, its barriers counted from H₂ in the gas were on average 0.33 eV too low (21%), and its energies to free an H atom 0.48 eV too high (18%). Some of the measured barriers count from H₂ dissolved in the oxide, which could move that first error by 0.1 eV (6%) either way. Those are all in Si, SiGe, SiC or SiO₂, and no other material's, passivant's or step's energy was checked. In 162 cases drawn at random, a wider search from another seed found a top over 0.1 eV lower in r²SCAN for 11, by up to 1.05 eV (65% of its barrier). In 124 cases, VASP's r²SCAN barrier on the same structures differed by 0.01 eV on average (0.9%).", "notes": ["The path was begun for the named step, so a more direct one between these ends can be much lower.", "In HSE06 and r²SCAN the step between the relaxed ends differs from its name, as Si162–O201 is bonded at both ends.", "In HSE06 and r²SCAN the top still has the end's bonds unstretched. They change between other images, where a top of their own wasn't climbed, and could be higher.", "In r²SCAN another route's start, with the reactants placed otherwise, lies 0.10 eV under this one's, so the barrier from there is that much higher."], "conventions": "The reaction energy is the end's less the start's. Each is this route's own local minimum, with the reactants or the products side by side, and their lowest form can lie well under it. Atoms keep their numbers in the clean stack, but for added ones and the site's own H, which follow those, and z runs across the layers. Each near atom is given in one periodic image, so a bond may cross the cell's edge. An IAO charge is an atom's charge in our DFT code's intrinsic atomic orbitals.", "bonds_in_HSE06": {"broken": ["O263–H265"], "formed": ["Si162–O263", "O201–H265"]}, "barrier_eV": {"HSE06": 2.14, "HISS": 2.24, "r²SCAN": 2.01, "r²SCAN+rVV10": 1.98, "RPBE": 2.09}, "reverse_barrier_eV": {"HSE06": 0.52, "HISS": 0.56, "r²SCAN": 0.52, "r²SCAN+rVV10": 0.52, "RPBE": 0.46}, "reaction_energy_eV": {"HSE06": 1.62, "HISS": 1.67, "r²SCAN": 1.49, "r²SCAN+rVV10": 1.46, "RPBE": 1.63}, "eV over the neutral site alone and H₂O in the gas": {"start": {"HSE06": -0.05, "HISS": -0.1, "r²SCAN": -0.14, "r²SCAN+rVV10": -0.34, "RPBE": 0.37}, "top": {"HSE06": 2.09, "HISS": 2.13, "r²SCAN": 1.87, "r²SCAN+rVV10": 1.65, "RPBE": 2.46}, "end": {"HSE06": 1.57, "HISS": 1.57, "r²SCAN": 1.35, "r²SCAN+rVV10": 1.13, "RPBE": 2.0}}, "agreement_of_the_functionals": {"spread_of_the_barrier": "0.26 eV, or 12% of HSE06's barrier", "all_give_the_reaction_energy_one_sign": true}, "paths": {"HSE06": {"distance_along_it_angstrom": [0.0, 1.21, 2.47, 3.75, 5.0, 6.16, 7.53], "uncorrected_energy_eV": [0.0, 0.08, 0.21, 0.9, 2.14, 1.99, 1.62], "lengths_angstrom": {"Si162–O201": [1.6, 1.6, 1.61, 1.69, 1.94, 1.89, 1.81], "Si162–O263": [3.45, 3.59, 2.61, 1.96, 1.69, 1.67, 1.67], "O201–H265": [2.93, 2.86, 2.6, 1.73, 0.98, 0.97, 0.97], "O263–H265": [0.96, 0.96, 0.96, 0.97, 1.9, 2.75, 3.19]}}, "r²SCAN": {"distance_along_it_angstrom": [0.0, 1.08, 2.19, 3.18, 4.18, 5.36, 6.68], "uncorrected_energy_eV": [0.0, 0.01, 0.25, 1.26, 2.01, 1.85, 1.49], "lengths_angstrom": {"Si162–O201": [1.6, 1.61, 1.63, 1.76, 1.94, 1.89, 1.82], "Si162–O263": [3.25, 2.97, 2.31, 1.88, 1.7, 1.68, 1.67], "O201–H265": [3.19, 2.87, 2.31, 1.48, 0.99, 0.97, 0.98], "O263–H265": [0.96, 0.96, 0.96, 1.03, 1.88, 2.74, 3.19]}}}, "hydrogen's_vibrations_in_r²SCAN": {"moving_atoms_with_all_others_held": ["H265"], "harmonic_modes_per_cm": {"start": [300, 1112, 3725], "top": [106, 1334, 3320], "end": [646, 1050, 3409]}, "note": "The top's unstable mode needs atoms that are held here, so it isn't among these, and the top's zero-point term keeps a mode too many.", "zero_point_energy_to_add_eV": {"barrier": {"H": -0.023, "D": -0.017}, "reverse_barrier": {"H": -0.021, "D": -0.015}, "reaction_energy": {"H": -0.002, "D": -0.001}}}, "rates": {"about": "Estimates as (kT/h) exp(−barrier/kT), with any zero-point term above, and with no entropy or tunnelling. They are for atoms that already lie as at that end, so the supply of a reactant isn't in them. A barrier under 0.15 eV has none, nor has a path with no top between its ends, or an end that is held or that lies over a dip. The isotope ratio is from the harmonic partition functions of the modes above. An error of 0.1 eV is a factor of 18 at 125 °C, and of 6 at 400 °C.", "forward at 125 °C": {"log10_per_second": {"HSE06": -13.9, "HISS": -15.1, "r²SCAN": -12.2, "r²SCAN+rVV10": -11.9, "RPBE": -13.2}, "spread_in_decades": 3.2, "rate_over_that_with_D_for_every_moving_H": 1.1}, "forward at 400 °C": {"log10_per_second": {"HSE06": -2.7, "HISS": -3.5, "r²SCAN": -1.7, "r²SCAN+rVV10": -1.5, "RPBE": -2.3}, "spread_in_decades": 2.0, "rate_over_that_with_D_for_every_moving_H": 1.1}, "reverse at 125 °C": {"log10_per_second": {"HSE06": 6.6, "HISS": 6.1, "r²SCAN": 6.6, "r²SCAN+rVV10": 6.6, "RPBE": 7.4}, "spread_in_decades": 1.3, "rate_over_that_with_D_for_every_moving_H": 1.0}, "reverse at 400 °C": {"log10_per_second": {"HSE06": 9.4, "HISS": 9.1, "r²SCAN": 9.4, "r²SCAN+rVV10": 9.4, "RPBE": 9.9}, "spread_in_decades": 0.8, "rate_over_that_with_D_for_every_moving_H": 1.0}}, "electrons_in_HSE06": {"gap of Si, eV": 1.13, "start": {"iao_charges": {"O263": -0.8, "H264": 0.39, "H265": 0.39, "Si162": 1.72, "O201": -0.92}, "localised orbitals over the valence edge of Si": [{"eV": -3.01, "spin": "both", "filling": 1.0, "largest_shares": {"O263": 0.49}}]}, "top": {"iao_charges": {"O263": -0.87, "H264": 0.39, "H265": 0.42, "Si162": 1.67, "O201": -0.77}}, "end": {"iao_charges": {"O263": -0.88, "H264": 0.39, "H265": 0.41, "Si162": 1.68, "O201": -0.74}}}, "ends_in_HSE06": {"start": [{"atom": "O263", "bonds_angstrom": {"H264": 0.96, "H265": 0.96}, "bond_angles_degrees": [106.1]}, {"atom": "H264", "bonds_angstrom": {"O263": 0.96}}, {"atom": "H265", "bonds_angstrom": {"O263": 0.96}}, {"atom": "Si162", "bonds_angstrom": {"O201": 1.603, "O230": 1.629, "O207": 1.638, "N138": 1.72}, "bond_angles_degrees": [102.8, 105.6, 108.4, 109.2, 110.5, 119.6]}, {"atom": "O201", "bonds_angstrom": {"Si172": 1.602, "Si162": 1.603}, "bond_angles_degrees": [167.6]}], "end": [{"atom": "O263", "bonds_angstrom": {"H264": 0.956, "Si162": 1.669}, "bond_angles_degrees": [113.0]}, {"atom": "H264", "bonds_angstrom": {"O263": 0.956}}, {"atom": "H265", "bonds_angstrom": {"O201": 0.974}}, {"atom": "Si162", "bonds_angstrom": {"O263": 1.669, "O230": 1.678, "N138": 1.759, "O207": 1.783, "O201": 1.813}}, {"atom": "O201", "bonds_angstrom": {"H265": 0.974, "Si172": 1.69, "Si162": 1.813}, "bond_angles_degrees": [107.1, 110.8, 142.1]}]}, "near_atoms_in_HSE06_angstrom": {"start": {"H265": [0.02, 1.76, 1.93], "O201": [-0.24, 0.84, -0.84], "O263": [0.96, 1.6, 2.08], "Si172": [-1.73, 0.83, -0.26], "Si162": [1.25, 1.19, -1.34], "O223": [1.36, -2.07, -0.3], "O250": [-2.08, -0.71, 0.09], "H264": [1.42, 2.38, 1.76], "O187": [-1.77, 1.72, 1.12], "O230": [2.35, 0.37, -0.47], "O207": [1.44, 0.58, -2.84], "Si165": [2.62, -1.22, -0.84], "N137": [-2.79, 1.58, -1.41], "O234": [-1.57, -2.73, -1.64], "N138": [1.4, 2.9, -1.51], "O202": [-2.09, -0.54, -2.84], "Si126": [2.13, -0.93, -3.13], "Si125": [-1.63, -2.08, -3.14], "O196": [1.66, -0.74, 3.73], "Si122": [-2.61, 0.99, -3.06], "O199": [3.63, 0.28, 2.39], "Si155": [-2.9, 2.68, 1.79], "O214": [2.97, 3.27, 0.75], "Si127": [0.83, 3.31, -3.17], "Si157": [2.69, 3.77, -0.78], "Si116": [-0.83, 1.98, -4.31], "Si147": [2.93, 0.26, 3.86], "O206": [2.62, 1.73, 4.5], "O205": [0.04, 4.78, 3.23], "Si185": [4.31, 3.78, 1.55]}, "top, those over 0.1 Å from the start": {"H265": [0.0, 0.0, 0.0], "O201": [-0.36, 0.48, -0.77], "O263": [1.16, 1.36, 0.66], "Si172": [-1.93, 0.76, -0.25], "Si162": [1.41, 1.23, -1.01], "O223": [1.4, -1.83, -0.16], "O250": [-2.32, -0.77, 0.1], "H264": [1.98, 1.29, 1.16], "O187": [-1.87, 1.63, 1.1], "O230": [2.82, 0.34, -0.74], "O207": [1.29, 0.56, -2.59], "Si165": [2.74, -1.28, -0.92], "Si126": [2.01, -0.87, -3.1], "O199": [3.59, 0.4, 2.33], "O214": [3.05, 3.33, 0.76]}, "end, those over 0.1 Å from the start": {"H265": [-0.53, 0.29, -1.94], "O201": [-0.43, 0.74, -1.09], "O263": [0.92, 1.41, 0.66], "Si172": [-1.9, 0.8, -0.26], "Si162": [1.31, 1.22, -0.95], "O223": [1.4, -1.96, -0.24], "H264": [1.68, 1.4, 1.24], "O230": [2.69, 0.32, -0.6], "O207": [1.32, 0.53, -2.59], "Si165": [2.72, -1.28, -0.89], "N137": [-2.9, 1.56, -1.44]}}, "other_routes_in_r²SCAN": ["Its top lies 0.02 eV under the given one's, and in it Si162–O201 doesn't change as named.", "Its top lies 0.13 eV over the given one's, and in it Si162–O201 doesn't change as named."], "run_times": ["r²SCAN relaxation in our DFT code (262 atoms): 54 s on 16 vCPUs (AMD EPYC).", "r²SCAN single point with a search for lower states in our DFT code, 4 runs (262 to 265 atoms): 115 to 204 s each on 16 vCPUs (AMD EPYC).", "sketches of the reaction's routes from a model of springs: 4 s on 2 vCPUs (AMD EPYC).", "searches for saddles and their ends with a learned potential, and not DFT (265 atoms): 58 s on one shared H100.", "r²SCAN single point in our DFT code, 6 runs (265 atoms): 35 to 96 s each on 16 vCPUs (AMD EPYC, AMD EPYC 9755, Intel Xeon).", "r²SCAN relaxation of a reaction's end in our DFT code, 12 runs (265 atoms): 138 to 773 s each on 16 vCPUs (AMD EPYC, Intel Xeon, Intel Xeon 6975P-C).", "search of the reaction's routes with the learned potential PET-MAD (265 atoms): 1,479 s on 16 vCPUs (AMD EPYC).", "r²SCAN elastic band in our DFT code, 3 runs (265 atoms): 1,059 to 1,705 s each on 16 vCPUs (AMD EPYC, Intel Xeon).", "HSE06 relaxation in our DFT code (262 atoms): 19 s on one H200.", "HSE06 single point with a search for lower states in our DFT code (262 atoms): 33 s on one H200.", "HSE06 relaxation of a reaction's end in our DFT code, 2 runs (265 atoms): 1,257 to 1,464 s each on 16 vCPUs (Intel Xeon).", "HSE06 elastic band in our DFT code (265 atoms): 118 s on one H100.", "HSE06 single point with a search for lower states in our DFT code, 3 runs (265 atoms): 36 to 45 s each on one H100.", "HISS single point with a search for lower states in our DFT code, 3 runs (265 atoms): 50 to 65 s each on one H100.", "HISS single point with a search for lower states in our DFT code (262 atoms): 62 s on one H200.", "RPBE single point with a search for lower states in our DFT code, 4 runs (262 to 265 atoms): 96 to 178 s each on 16 vCPUs (AMD EPYC, Intel Xeon).", "r²SCAN+rVV10 single point with a search for lower states in our DFT code, 4 runs (262 to 265 atoms): 92 to 476 s each on 16 vCPUs (AMD EPYC, AMD EPYC 9755, Intel Xeon).", "r²SCAN displacements of hydrogen in our DFT code, 3 runs (265 atoms): 207 to 389 s each on 16 vCPUs (AMD EPYC, Intel Xeon)."]}